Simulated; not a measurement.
{"property": "core-level binding energies and their shifts (XPS)", "surface": "dried amorphous SiO₂, with strained, exposed Si and 1.4 free OH per nm²", "species": "XeF2 (xenon difluoride), after a reaction on the surface. It is split into FXe (bonded to the surface's O) and F (bonded to the surface's Si). Within the adsorbate 1 Xe–F bond opened. Within the slab 1 Si–O bond opened.", "structure_from": "r²SCAN+rVV10 in our DFT code relaxed it, after a search with a learned potential. That search was for the whole adsorbate and met this product on the way, so other products may lie lower, and the barrier to it wasn't calculated.", "series": ["Core levels of the products of the adsorption of fluorinating gases on dried amorphous SiO₂, with strained, exposed Si and 1.4 free OH per nm², changing the gas", "Core levels of the products of the adsorption of XeF2 on amorphous SiO₂, changing how the surface is ended"], "slab": "The slab was cut from a glass that the learned potential PET-MAD-S 1.6 quenched from the melt, and that r²SCAN+rVV10 relaxed to zero stress. Its lower part is held, and the cut bonds there are capped with H or OH. That potential chose which silanols to condense, and annealed the top, and r²SCAN+rVV10 then chose among several forms. Here its cell has 58 O, 29 Si, 8 H, Xe and 2 F in all, on 1.45 nm², which makes 0.69 of the added species per nm². This is one patch of 1.5 nm² of one glass, whose sites differ from each other and from other patches'. It has strained small rings, and hollows about 5 Å deep. Its two silanols are a vicinal pair, with no hydrogen bond. One top Si is strongly flattened, and may be unusually reactive. The clean face is metastable, as a rearranged form of a slab of 95 atoms lies about 2.4 eV lower in r²SCAN+rVV10.", "definition": "A binding energy is the energy that takes one electron out of that atom's core shell, with the other electrons relaxed and the nuclei held, as in the main line of an X-ray photoelectron spectrum (XPS). It counts from the clean face's vacuum level, with the substrate's own lines held where they are on the clean face, as spectra are aligned in practice. A measured spectrum counts from the sample's Fermi level, and so lies several eV lower, so it's the distances between the lines here, the substrate's included, that compare with one. A shift is this line less the other, so that a positive one is a higher binding energy. Its initial-state part is the change in the depth of the shell's Kohn–Sham level without a hole, and its final-state part is the rest, which is negative where the hole is better screened. Satellites, multiplets and vibrations are left out.", "method": "Plane-wave PAW DFT in VASP 6.6.1, in r²SCAN, HSE06 and PBEsol, all on that one structure, with a cutoff of 450 eV, real-space projectors, Gaussian smearing of 0.05 eV, the Γ point, and the Coulomb kernel cut off across the vacuum. The PAW files are O, Si_GW, H, Xe_GW and F. Each energy is the difference of two self-consistent total energies, with and without the hole (ΔSCF). The hole is spherical and has no spin, and the rest of the core is frozen. The runs have no spin. The electron leaves the slab. Our own classical correction turns the thin slab, with a hole in every cell, into a thick solid with one hole. It treats the hole as a charge in a layered dielectric (after Komsa and Pasquarello, Phys. Rev. Lett. 110, 095505, 2013), whose permittivity is the slab's own answer to a field in r²SCAN. With a hole the bands' fillings are held, with few or no empty bands, so VASP's warnings of too few bands and of their order are expected. The energy is minimised until a step gains under 3 meV, or for at most 16 steps (twice, if those still gain over 30), in PBEsol from the ground state's orbitals, and then in each other functional from the last one's. That aims at the state which grows out of the ground state, though where the hole pulls an empty level down, electrons can drift into it. Charges are Bader's, from critic2, and count the hole's own. They're only a rough guide to a shift, since a hole makes its atom's basin swell, and the border between two atoms of one element moves easily. So a species' gain of Bader electrons overstates what the hole draws from the slab, most of all where its atom is bonded to the surface. A bond here is a distance within about 0.4 Å of the sum of two covalent radii.", "scale": "The calculation gives only differences, so each functional is made to match one measured line of each element, which no shift depends on: Xe 3d5/2 at 676.7 eV in Xe gas (as given by Schippers et al., 2014); F 1s at 694.31 eV in HF gas (as given by Beach, 1985); Si 2p3/2 at 107.1 eV in SiH4 gas (our estimate from the 107.3 eV that Ozaki et al., 2016 give for Si 2p, which we take for the doublet's centre); O 1s at 539.9 eV in H2O gas (as given by Ozaki et al., 2016).", "known_errors": "Our lab check was on OH, water and small molecules on oxides, half of them on TiO₂. r²SCAN missed 14 measured shifts between two lines of one element in one sample by 0.30 eV on average, or 11% of their mean size (HSE06 by 0.31 eV and PBEsol by 0.29 eV), and by 1.1 at most, and had the right sign in 14 of the 14 of 0.2 eV or more. It missed 4 distances between lines of unlike elements by 0.34 eV on average, or 0.16% (HSE06 by 0.26 eV and PBEsol by 0.53 eV), and by 0.5 at most. That met our own marks. It had no case like this one, with such a species on this sort of substrate, so these values' errors may be larger. On the molecules by which we chose the PAW files, r²SCAN's shifts differed on average from those of all-electron PySCF, whose whole core relaxes, by 0.04 eV for Xe (1%; 2 molecules; 0.05 eV in the final-state part alone), 0.03 eV for F (3%; 8 molecules; 0.01 eV in the final-state part alone), 0.18 eV for Si (7%; 6 molecules; 0.11 eV in the final-state part alone) and 0.03 eV for O (2%; 8 molecules; 0.05 eV in the final-state part alone). In tests on a few insulators and semiconductors, a line moved by 0.03 eV on average and 0.16 at most with the holes twice as far apart, at the same coverage (21 holes, in PBEsol); by 0.03 eV on average and 0.10 at most with a thicker slab (9 holes, in PBEsol); by 0.01 eV on average and 0.08 at most with a finer k-mesh (15 holes, in PBEsol); by 0.03 eV on average and 0.13 at most with a cutoff of 600 eV and exact projectors (9 holes, in r²SCAN). Between our thin slabs of one compound, the distance of the substrate's own lines from each other varies by up to about 0.4 eV (0.7 in SrTiO₃). No shift of a surface species from a free molecule was checked against measurements, and such a one also has the error of the face's vacuum level. The lines are for this coverage, and include the field of the species in the other cells. In three PBEsol tests outside metals, a quarter of the coverage moved a line by 0.14 to 0.37 eV, or 14 to 27% of the species' change to the vacuum level. A line also depends on its structure: bonds 0.02 Å shorter moved one molecule's Hf 4f by 0.22 eV.", "substrate": {"about": "Its own lines are of a hole on one atom near the clean slab's middle, which is only 5 Å under its outermost atoms, moved by their initial-state shifts to the mean of that element's atoms there.", "binding_energy_eV": {"Si 2p3/2": {"r²SCAN": 108.81, "HSE06": 108.85, "PBEsol": 108.57}, "O 1s": {"r²SCAN": 538.17, "HSE06": 538.16, "PBEsol": 538.18}}, "standard_deviation_of_those_atoms'_levels_in_r²SCAN_eV": {"Si": 0.18, "O": 0.16}, "electronic_permittivity_in_the_slab's_middle_in_r²SCAN": 2.3, "change_of_the_vacuum_level_from_the_clean_face's_in_r²SCAN_eV": -0.02}, "lines": [{"line": "Xe 3d5/2", "atom": "Xe1", "which_is": "Xe in FXe, bonded to F, and to O of the surface", "atoms_like_it_with_itself": 1, "bond_lengths_ang": {"F": [2.05], "surface O": [2.03]}, "height_over_the_clean_face's_outermost_heavy_atom_ang": 0.4, "doubt": "Its energy was slow to settle, probably as electrons drifted into a level that the hole pulls down. So every functional's value may include some or all of that transfer, and a measured line may be split, or lie higher. ", "binding_energy_eV": {"r²SCAN": 678.35, "HSE06": 678.61, "PBEsol": 678.18}, "shifts": [{"from": "free XeF2's Xe bonded to 2 F", "eV": {"r²SCAN": -1.27, "HSE06": -1.22, "PBEsol": -1.3}, "initial-state_part_in_r²SCAN_eV": -0.01, "final-state_part_in_r²SCAN_eV": -1.26}], "in_r²SCAN": {"bader_charge_without_and_with_the_hole_e": [1.14, 1.53], "species'_gain_of_bader_electrons_with_the_hole": 0.43, "correction_for_the_hole's_images_already_included_eV": 2.32}}, {"line": "F 1s", "atom": "F2", "which_is": "F, bonded to Si of the surface", "atoms_like_it_with_itself": 1, "bond_lengths_ang": {"surface Si": [1.58]}, "height_over_the_clean_face's_outermost_heavy_atom_ang": -0.1, "binding_energy_eV": {"r²SCAN": 692.79, "HSE06": 692.75, "PBEsol": 692.74}, "shifts": [{"from": "free XeF2's F bonded to Xe", "eV": {"r²SCAN": 1.45, "HSE06": 1.53, "PBEsol": 1.27}, "initial-state_part_in_r²SCAN_eV": 0.81, "final-state_part_in_r²SCAN_eV": 0.64}], "in_r²SCAN": {"bader_charge_without_and_with_the_hole_e": [-0.84, 0.01], "species'_gain_of_bader_electrons_with_the_hole": 0.13, "correction_for_the_hole's_images_already_included_eV": 2.26}}, {"line": "F 1s", "atom": "F3", "which_is": "F in FXe, bonded to Xe", "atoms_like_it_with_itself": 1, "bond_lengths_ang": {"Xe": [2.05]}, "hydrogen_bonds": ["accepted from O, 1.78 Å from the H"], "height_over_the_clean_face's_outermost_heavy_atom_ang": 1.7, "binding_energy_eV": {"r²SCAN": 690.22, "HSE06": 690.11, "PBEsol": 690.33}, "shifts": [{"from": "free XeF2's F bonded to Xe", "eV": {"r²SCAN": -1.12, "HSE06": -1.11, "PBEsol": -1.13}, "initial-state_part_in_r²SCAN_eV": -0.05, "final-state_part_in_r²SCAN_eV": -1.07}], "in_r²SCAN": {"bader_charge_without_and_with_the_hole_e": [-0.64, 0.02], "species'_gain_of_bader_electrons_with_the_hole": 0.35, "correction_for_the_hole's_images_already_included_eV": 2.41}}, {"line": "Si 2p3/2", "atom": "Si4", "which_is": "surface Si bonded to 3 O, and to F of the species", "atoms_like_it_with_itself": 1, "bond_lengths_ang": {"O": [1.61, 1.61, 1.63], "species F": [1.58]}, "height_over_the_clean_face's_outermost_heavy_atom_ang": -1.5, "binding_energy_eV": {"r²SCAN": 109.37, "HSE06": 109.43, "PBEsol": 109.11}, "shifts": [{"from": "the substrate's own line", "eV": {"r²SCAN": 0.56, "HSE06": 0.58, "PBEsol": 0.54}, "initial-state_part_in_r²SCAN_eV": 0.25, "final-state_part_in_r²SCAN_eV": 0.31}], "in_r²SCAN": {"bader_charge_without_and_with_the_hole_e": [3.25, 3.54], "correction_for_the_hole's_images_already_included_eV": 2.16}}, {"line": "O 1s", "atom": "O5", "which_is": "surface O bonded to Si, and to Xe of the species", "atoms_like_it_with_itself": 1, "bond_lengths_ang": {"Si": [1.63], "species Xe": [2.03]}, "height_over_the_clean_face's_outermost_heavy_atom_ang": -0.8, "binding_energy_eV": {"r²SCAN": 537.44, "HSE06": 537.41, "PBEsol": 537.53}, "shifts": [{"from": "the substrate's own line", "eV": {"r²SCAN": -0.73, "HSE06": -0.75, "PBEsol": -0.65}, "initial-state_part_in_r²SCAN_eV": 0.11, "final-state_part_in_r²SCAN_eV": -0.84}], "in_r²SCAN": {"bader_charge_without_and_with_the_hole_e": [-1.29, -0.79], "correction_for_the_hole's_images_already_included_eV": 2.29}}], "agreement_of_the_functionals": {"shifts_whose_sign_they_agree_on": 5, "shifts_whose_sign_they_disagree_on": 0, "their_mean_span": "0.10 eV, or 10% of the shifts' mean size"}, "clean_face's_top_atoms'_binding_energies_in_r²SCAN_eV": ["O bonded to H and Si, 0.3 Å deep: 538.64", "Si bonded to 4 O, 1.1 Å deep: 109.34", "O bonded to 2 Si, 1.6 Å deep: 537.91"], "structure": {"about": "In Å, with z along the outward normal. The atoms with lines are numbered, and the rest of the species and the slab's nearest atoms follow.", "cell_ang": [[12.048, 0.0, 0.0], [-0.184, 12.041, 0.0], [0.0, 0.0, 22.0]], "atoms": ["Xe1 0.00 0.00 0.00", "F2 3.76 3.65 -0.55", "F3 0.04 -1.59 1.30", "Si4 2.99 3.50 -1.91", "O5 0.08 1.59 -1.27", "O 3.61 4.57 -2.94", "O 1.48 3.99 -1.65", "O 3.24 1.98 -2.43", "Si -1.19 2.42 -1.86", "H 0.14 -2.89 0.10", "O 0.09 -3.09 -0.85", "O -1.01 3.98 -1.32", "O -2.57 1.69 -1.37", "O -1.17 2.30 -3.51", "Si 3.31 5.02 -4.46", "Si 4.27 1.24 -3.47", "O 0.93 0.83 -4.19", "Si 0.21 5.00 -1.77", "O 0.90 3.46 -4.41", "O 5.25 2.38 -4.02", "H 4.61 6.83 -0.51", "Si 0.05 2.11 -4.59", "O 3.20 3.72 -5.42"]}, "run_times": ["the ground state of a slab in VASP, in PBEsol and then r²SCAN and then HSE06, with its answer to a field (98 atoms): 896 s on 16 vCPUs (AMD EPYC).", "a core hole of a slab in VASP, in PBEsol and then r²SCAN and then HSE06, 5 runs (98 atoms): 377 to 622 s each on 16 vCPUs (AMD EPYC, Intel Xeon)."]}